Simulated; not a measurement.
{"fragment": "Si2H6", "formula": "Si2H6", "covered_by": "CO*, 9 in the cell, or 7.8 a nm²", "face": "NiSi₂(111)", "about": "Part of a network of reactions for the thermal atomic layer deposition of NiSi2 on itself. The slab was cut from the crystal at rev-vdW-DF2's lattice (a = 5.437 Å), and is 10.9 Å thick, with its lowest 50% of atoms held and Si outermost. In rev-vdW-DF2 it had the lowest surface energy of 18 endings of 9 low-index faces that aren't polar, each in its smallest cell, at chemical potentials midway between those of the film's equilibria with its two neighbouring solids. In rev-vdW-DF2's tests of this slab with Cl, CO and an adatom, a finer k-mesh than the energies' moved an energy of adsorption by up to 0.02 eV (2.5%), a wider cell (where the site was the same) by 0.009 eV (1.1%), and more held layers by 0.01 eV (1.2%), where the percentages are of those energies' mean size.", "method": "Plane-wave PAW DFT in our DFT code. rev-vdW-DF2 made the structures and vibrations, from starts that learned potentials proposed, and r²SCAN+rVV10, optB88-vdW and RPBE are single points on those structures. optB88-vdW is close kin to rev-vdW-DF2, so their agreement shows little. RPBE has no dispersion, so it binds large fragments too weakly, to the slab and to each other. A star marks what is adsorbed. Energies are electronic, with no zero-point energy unless they say so. PET-MAD ran with D3 dispersion. The slab is Ni36Si72, with its lowest 54 atoms held, in a cell of 1.15 nm² by 30 Å, with a dipole correction. Its k-mesh is 2×2 shifted for structures and 3×3 shifted for energies, which are extrapolated from a Gaussian smearing of 0.2 eV. Each energy had a search for lower electronic states. rev-vdW-DF2's also tested for a magnet, and the other methods have spin only where it found one. In a bond or a structure the slab's atoms are marked (s) and the layer's (l), and z is from the slab's highest atom under the layer alone. Atoms count as bonded within 1.22 times the sum of their covalent radii plus 0.1 Å, and hollows of different stacking aren't told apart. Wavenumbers are with the slab held still, so by the reduced mass the stretch of a bond to one of its atoms is too low, by up to about half where that atom is much the lighter. The layer is held still too, so the stretch of a heavy atom's bond to one of its light atoms can be several times too low. The layer's copies are spectators, and whatever the equation names is added to them. Every structure has that same count, which stay whole on the slab but are arranged anew, and its energy is taken against the layer alone, as its own search arranged it, which needn't be the lowest way. What is added can squeeze the spectators into the rest of a small cell, which can cost more than on a wide face at this coverage. Only a metal atom that is added, bare or in a complex, may bond to spectators, and not if one of its ligands is their like. Any other bond to one counts as another species, and so as another step. Whether such a layer would form, or last at a process's temperature, isn't tested here.", "the_layer_alone_in_rev-vdW-DF2": {"copies_by_their_bonds": {"C to 1 Si": 5, "C to 1 Ni and 1 Si": 4}}, "known_errors": ["Against 9 binding energies of H, O and small molecules on Ru, Rh and Ir, derived from measurements, the mean absolute error was 0.33 eV (29% of the mean size) in rev-vdW-DF2, 0.49 (43%) in r²SCAN+rVV10, 0.33 (29%) in optB88-vdW and 0.29 (25%) in RPBE. In rev-vdW-DF2, all of them were too strong. RPBE's error is mostly that of NH₃ and two alkanes, which it binds too weakly or not at all. In rev-vdW-DF2, 7 differences between them of over 0.2 eV (0.61 on average) were 25% off, and 100% had the right sign. So rev-vdW-DF2 missed our pass mark (0.2 eV and 25%, with differences under 50% off and 85% right in sign). Trends between faces are barely tested. No measured case had a halogen, a precursor or a large ligand, or was on Mo or a compound.", "That check is of clean faces. Among spectators only two values were checked, water's binding among O on Ru and CO's barrier to burning among O on Rh (with 0.44 of a layer, against the measured 0.5), and the mean absolute error was 0.18 eV (20% of the mean size) in rev-vdW-DF2, 0.33 (37%) in r²SCAN+rVV10, 0.18 (21%) in optB88-vdW and 0.27 (30%) in RPBE. These are too few for a pass.", "A lower arrangement may exist. A fragment that is no step's reactant has seldom had such a start.", "Of 161 random states and tops on covered faces, a search twice as long from another seed found one lower by over 0.1 eV for 29 (18%), by 1.12 eV at most, and only a higher one for 25. It found one for 1 of the 2 that had none.", "In 14 random cases with no spin in the narrower cells, VASP's r²SCAN+rVV10 gave the saddles' heights over their two ends within 0.008 eV of this program's on average (1.0% of their mean size), and 0.04 eV at worst."], "search": "The learned potential PET-MAD relaxed 112 starts, and then 64 changes to the lowest. The starts brought the free molecule down onto the layer or into a hole in it, or took its poses from the clean face, so a lower form may lie behind a barrier. Some were set aside, as two spectators came within bonding distance (37 starts); a spectator rose out of contact with the slab (3 starts). Another learned potential relaxed the lowest again. DFT relaxed 5 of the proposed structures.", "reaction": "Si2H6(g) → Si2H6*", "its_energy_eV": {"covered": {"rev-vdW-DF2": -0.49, "r²SCAN+rVV10": -0.5, "optB88-vdW": -0.63, "RPBE": 0.4, "range": "1.03 eV, 204% of their mean size (0.14 eV without RPBE)", "signs": "differ, but only by RPBE's"}, "clean": {"rev-vdW-DF2": -0.36, "r²SCAN+rVV10": -0.35, "optB88-vdW": -0.44, "RPBE": 0.2}}, "rise_from_the_clean_face_eV": {"rev-vdW-DF2": -0.13, "r²SCAN+rVV10": -0.15, "optB88-vdW": -0.2, "RPBE": 0.2, "range": "0.40 eV, 235% of their mean size (0.07 eV without RPBE)", "signs": "differ, but only by RPBE's"}, "in_rev-vdW-DF2": {"bonded": "it lies clear of the slab", "bonded_on_the_clean_face": "no bond to the slab", "bonds_to_the_slab_Å": "none, and the nearest contact is 2.83 Å", "own_bonds_Å": {"Si1–H2": 1.49, "Si1–H3": 1.5, "Si1–H4": 1.49, "Si1–Si5": 2.35, "Si5–H6": 1.49, "Si5–H7": 1.5, "Si5–H8": 1.49}, "bader_charge_e": 0.04, "bader_charges_e": {"Si1": 1.92, "H2": -0.63, "H3": -0.65, "H4": -0.63, "Si5": 1.96, "H6": -0.63, "H7": -0.65, "H8": -0.64}, "work_function_eV": {"the_layer_alone": 5.46, "with_it": 5.26}, "wavenumbers_cm-1": "51 62 66 70 96 127 226 367 404 422 600 619 805 885 901 905 914 921 2085 2097 2157 2165 2173 2183", "to_the_nearest_spectators_Å": ["H4–O(l) 2.55", "H3–O(l) 3.14", "Si5–O(l) 3.26"], "structure_Å": "Si1 0.00 0.00 3.45; H2 0.00 -0.78 4.73; H3 0.65 -0.84 2.39; H4 -1.41 0.24 3.03; Si5 1.08 2.07 3.71; H6 2.41 1.91 4.37; H7 1.30 2.69 2.36; H8 0.22 2.98 4.52; O(l) -3.43 1.69 2.45; O(l) 2.85 -3.07 2.48; O(l) 3.20 0.26 2.02"}, "doubts": ["Some of these results are doubtful; see the notes after them."], "notes_on_the_results": {"doubts": ["Si2H6*, with the layer, moves an atom of the slab by about 0.94 Å, so it doesn't simply lie on the face as that was cut.", "The layer itself may not last. In rev-vdW-DF2 a structure of it in which two copies came within bonding distance lay 0.56 eV lower, and was set aside."]}, "run_times": ["a search for a fragment's layers with the learned potential PET-MAD (144 atoms): 4,482 s on 16 vCPUs (AMD EPYC).", "anneals by molecular dynamics, and relaxations with a learned potential, and not DFT (126 atoms): 130 s on one shared H100.", "relaxations with a learned potential, and not DFT, 2 runs (126 to 134 atoms): 2 s each on one shared H100.", "rev-vdW-DF2 relaxation of a slab in our DFT code, 10 runs (126 to 134 atoms): 257 to 568 s each on 16 vCPUs (AMD EPYC, Intel Xeon).", "rev-vdW-DF2 single point on a slab in our DFT code, with a search for lower electronic states, 6 runs (126 to 134 atoms): 54 to 1,230 s each on 16 vCPUs (AMD EPYC, Intel Xeon).", "a search for a fragment's poses with the learned potential PET-MAD (116 atoms): 408 s on 16 vCPUs (AMD EPYC).", "a search for a fragment's poses among spectators with the learned potential PET-MAD (134 atoms): 1,048 s on 16 vCPUs (AMD EPYC).", "r²SCAN+rVV10 single point on a slab in our DFT code, with a search for lower electronic states, 3 runs (126 to 134 atoms): 183 to 458 s each on 16 vCPUs (AMD EPYC, Intel Xeon).", "optB88-vdW single point on a slab in our DFT code, with a search for lower electronic states, 3 runs (126 to 134 atoms): 152 to 225 s each on 16 vCPUs (Intel Xeon).", "RPBE single point on a slab in our DFT code, with a search for lower electronic states, 3 runs (126 to 134 atoms): 95 to 226 s each on 16 vCPUs (AMD EPYC, Intel Xeon).", "rev-vdW-DF2 force constants of an adsorbate by finite differences in our DFT code, 2 runs (134 atoms): 546 to 615 s each on 16 vCPUs (AMD EPYC, Intel Xeon)."]}